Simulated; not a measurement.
{"formula": "ScHf6N", "space_group": "C2/c", "property": "Bader charges", "method": {"name": "r²SCAN, with Bader's analysis of the density", "program": "our DFT code", "known_error": "In our tests on over 100 crystals, our DFT code's and VASP's mean charges of an element differed by 0.01 e in the median, and by about 0.3 e at most, in perchlorates, where our DFT code's match a calculation with all the electrons."}, "notes": ["Sites are numbered by element in the order of the structure's list, and are given only where an element's atoms differ by 0.05 e or more.", "A Bader charge is not an oxidation state: in a salt it's usually smaller, and in an alloy it also counts how the atoms share the space.", "Our own script averages the atoms' charges, and gives any maximum of the density on a bond between two like atoms of a non-metal or metalloid to those atoms.", "Electrons between the atoms, as in an electride, count as an atom's unless the density has a maximum there.", "The values leave out spin–orbit coupling."], "values": {"mean_charges_e": {"Sc": 1.28, "Hf": 0.13, "N": -2.03}, "charges_of_unlike_sites_e": {"Hf1": 0.09, "Hf2": 0.16, "Hf3": 0.12}, "mean_basin_volumes_Å3": {"Sc": 12.8, "Hf": 22.8, "N": 11.6}}, "structure": {"cell": {"a": 10.715, "b": 5.565, "c": 10.983, "beta": 100.19}, "sites": [["Sc", "4e", 0, 0.0852, 0.25], ["Hf", "8f", 0.0733, 0.4173, 0.8961], ["Hf", "8f", 0.1426, 0.0769, 0.5376], ["Hf", "8f", 0.2135, 0.4168, 0.1745], ["N", "4c", 0.25, 0.25, 0]], "relaxed_in": "r²SCAN", "starting_structure": "a calculated one from the Alexandria database"}, "ground_state": {"method": "r²SCAN", "program": "our DFT code", "energy_above_hull_meV_per_atom": 35, "magnetic_order": "none"}, "run_times": {"this_property": ["Our DFT code, r²SCAN single point with Bader charges (16 atoms, 300 k-points): 50 s on 16 vCPUs (AMD EPYC)."]}}